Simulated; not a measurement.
{"formula": "Y6Si2BiSe3", "space_group": "C2/m", "property": "optical response and colour of a metal", "method": {"name": "r²SCAN+rVV10", "program": "dft", "known_error": "In our tests on 21 metals, its reflectance near 633 nm missed the measured one by 4 percentage points in the median, but by 19 to 28 in copper, TiN and AuAl₂, and in an earlier test by 38 in VN."}, "notes": ["The spectrum is that of independent particles, without local fields or spin–orbit coupling. The free electrons' damping isn't calculated, but taken as 0.1 eV. The transitions between bands are smeared by 0.1 eV, and their lifetimes, which would smooth peaks and dips, are left out.", "A reflectance is a flat surface's at normal incidence, and the colour is that of its mirror reflection in daylight. They and ε are means over polarisations. The film is free-standing and has that mean ε, and the sunlight is AM1.5G. The sphere is far smaller than the wavelength, and a value for a range is a mean over photon energy.", "The lowest plasmon is taken as the first energy at which ε₁ rises through zero with an ε₂ under 2, or under 5 if that zero is sharp. The strongest peak of energy loss can lie far higher. Over 8 eV ε₁ often grazes zero, so the plasmon can be many eV wide, and another zero could have counted. Its energy hasn't been tested against measurement."], "values": {"unscreened_plasma_energy_of_free_electrons_eV": 3.06, "least_unscreened_plasma_energy_over_polarisations_eV": 2.88, "polarisation_of_plasmon_and_onset": "in the direction in which the crystal conducts best", "lowest_plasmon_eV": 15.59, "interband_onset_eV": 0.66, "reflectance_percent": {"450 nm": 34, "550 nm": 33, "633 nm": 37, "650 nm": 38}, "permittivity_at_633_nm": {"ε1": 5.7, "ε2": 10}, "interband_ε2": {"0.5 eV": 0.78, "0.75 eV": 0.98, "1 eV": 4.3, "1.25 eV": 8.7, "1.5 eV": 11, "2 eV": 9.7, "3 eV": 9.2, "5 eV": 7.7}, "colour_CIELAB": {"L*": 65, "a*": 3, "b*": 0, "C*": 3}, "sunlight_absorbed_by_an_opaque_piece_percent": 62, "daylight_through_a_10_nm_film_percent": 43, "width_of_hyperbolic_range_eV": 0.0, "absorption_of_a_small_sphere_in_water_um2_per_um3": {"400 to 700 nm": 14, "700 to 1350 nm": 5.3}, "mean_interband_ε2_from_800_to_2500_nm": 5.2}, "structure": {"cell": {"a": 18.154, "b": 4.159, "c": 8.356, "beta": 102.87}, "sites": [["Y", "4i", 0.1713, 0, 0.5765], ["Y", "4i", 0.1722, 0, 0.1026], ["Y", "4i", 0.4926, 0, 0.7358], ["Si", "4i", 0.3326, 0, 0.6642], ["Bi", "2a", 0, 0, 0], ["Se", "2c", 0, 0, 0.5], ["Se", "4i", 0.336, 0, 0.1658]], "relaxed_in": "r²SCAN+rVV10", "starting_structure": "a calculated one from the Alexandria database"}, "ground_state": {"method": "r²SCAN+rVV10", "program": "dft", "energy_above_hull_meV_per_atom": 44, "magnetic_order": "none"}, "notes_on_the_results": {"notes": ["The free electrons' plasma energy is 3.06 eV (3.3 along b, 3.0 at 51° from a and 2.9 at 38° from c). The plasmon is given for light polarised in the direction in which the crystal conducts best. That polarisation's ε₁ first rises through zero at 0.77 eV, but with an ε₂ of 4.4 that is too damped to count as a plasmon. With such a loss a zero counts only if its width is under a fifth of its energy, and this one's width is 0.16 eV, which depends on the assumed damping. The lowest zero that is sharp, or has little loss, is the plasmon at 15.59 eV.", "Up to 8 eV, the mean ε₂ of the transitions between bands has a local peak of 11 at 1.6 eV. For light polarised in the direction in which the crystal conducts best, the ε₂ of the transitions between bands first reaches 1 at 0.66 eV. A clear window, in which it stays under 1 just above the plasmon, is looked for only where the plasmon lies under 5 eV.", "At 633 nm, depending on the polarisation, the reflectance runs from 36 to 39%, a contrast of 3 points.", "Between 0.5 and 5 eV, a small sphere of it in water absorbs with its most prominent peak at 0.75 eV, where its cross-section for each volume is 18 μm² per μm³ and ε is −3.6 + 2.4i for the polarisation that absorbs most. By 5 eV that cross-section has risen further, to 44. The sphere's plasmon needs ε₁ near −3.5 and a small ε₂.", "From 5.73 eV to 6.62 eV, ε₁ is negative for one polarisation and positive for another, and that is the widest of several such stretches. But to count as hyperbolic it has to be larger in size than ε₂ in both, and no such range is 0.05 eV wide. Within that stretch it comes nearest at 6.36 eV, where ε is −1.1 + 7.4i at 50° from a and 1.1 + 7.3i at 37° from c."]}, "run_times": {"this_property": ["r²SCAN+rVV10 single point with independent-particle optics (12 atoms, 240 k-points, 120-point k-mesh for the optics, 185 bands, k·p interpolation between the k-points): 60 s on 16 vCPUs (AMD EPYC)."]}}